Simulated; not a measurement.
{"formula": "Nd4O4Se3", "space_group": "Amm2", "property": "Pockels effect", "method": {"name": "r²SCAN perturbation theory for χ⁽²⁾, the Raman tensors, the Born charges and the vibrations at Γ, in a clamped cell at 0 K and at low optical frequency", "program": "Our DFT code, with our own scripts for combining those by Veithen, Gonze and Ghosez's formula", "known_error": "In our tests on ten bulk crystals with gaps over 1.5 eV in r²SCAN, a main entry was typically 16% from the measured one and 0.6 to 1.3 times it, but three or four times off against films of AlN and GaN, and other entries were rougher."}, "notes": ["r is in Voigt's notation, with x, y and z along a, b and c. Symmetry gives the entries that aren't listed, and all change sign in the inverted crystal.", "Each largest value is over all polarisations of the light and directions of the field. The field's sense, which isn't given, is the one that makes r positive, and its parts' signs follow that.", "A field E changes the refractive index n by −n³rE/2.", "The tests that give the known error had no compound of Nd.", "The remaining notes are on the crystal's structure and ground state.", "Nd is calculated as trivalent, with its 4f electrons held in the core, so their moment and levels are left out. Its PAW file is pslibrary's, regenerated with an added f projector that was set by agreement with VASP.", "The gap in r²SCAN is typically 20 to 30% too narrow, by our tests."], "caution": "Some of these results are doubtful; see the notes after them.", "structure": {"cell": {"a": 8.494, "b": 4.016, "c": 12.955}, "sites": [["Nd", "2a", 0, 0, 0], ["Nd", "2b", 0.5, 0, 0.017], ["Nd", "4c", 0.2367, 0, 0.6827], ["O", "2a", 0, 0, 0.5875], ["O", "2b", 0.5, 0, 0.6151], ["O", "4c", 0.244, 0, 0.087], ["Se", "2a", 0, 0, 0.3112], ["Se", "4c", 0.3541, 0, 0.3551]], "relaxed_in": "r²SCAN", "starting_structure": "a measured one from the Crystallography Open Database"}, "values": {"largest_r_pm_per_V": 8.37, "largest_n3r_pm_per_V": 264, "largest_n3r_over_the_permittivity_along_the_field_pm_per_V": 22.8, "of_the_largest_r": {"light_polarised": "at θ = 52° from z and φ = 0° from x", "field": "at θ = 56° from z and φ = 0° from x", "electrons_part_pm_per_V": 2.9, "ions_part_pm_per_V": 5.47, "clamped_permittivity_along_the_field": 27.1, "vibrations_that_give_most": [{"frequency_cm-1": 118, "part_pm_per_V": 1.96, "kinetic_energy": "81% on Se and 19% on Nd"}, {"frequency_cm-1": 126, "part_pm_per_V": 1.37, "kinetic_energy": "70% on Se and 30% on Nd"}, {"frequency_cm-1": 48, "part_pm_per_V": 1.32, "kinetic_energy": "70% on Se and 26% on Nd"}]}, "of_the_largest_n3r": {"light_polarised": "along a", "field": "along c", "refractive_index": 3.389, "r_pm_per_V": 6.78, "electrons_part_pm_per_V": 1.27, "ions_part_pm_per_V": 5.51, "vibrations_that_give_most": [{"frequency_cm-1": 126, "part_pm_per_V": 3.65, "kinetic_energy": "70% on Se and 30% on Nd"}, {"frequency_cm-1": 138, "part_pm_per_V": 2.35, "kinetic_energy": "70% on Se and 29% on Nd"}]}, "r_pm_per_V": {"r51": 7.19, "r13": 6.78, "r33": 1.1, "r42": 0.09, "r23": -0.06}, "electrons_parts_pm_per_V": {"r51": 2.96, "r13": 1.27, "r33": 0.38, "r42": 0.01, "r23": 0.01}, "ions_parts_pm_per_V": {"r51": 4.23, "r13": 5.51, "r33": 0.72, "r42": 0.08, "r23": -0.07}, "refractive_indices_for_light_polarised": {"along a": 3.389, "along b": 2.342, "along c": 2.217}}, "ground_state": {"method": "r²SCAN", "program": "our DFT code", "energy_above_hull_meV_per_atom": 0, "magnetic_order_without_4f_moments": "none"}, "notes_on_the_results": {"notes": ["The electrons' response keeps r²SCAN's own gap, which is about 2.3 eV on its k-mesh, though a mesh can miss the band edges. The cell is clamped, as above its acoustic resonances, so the part that a piezoelectric strain adds is left out.", "The ratio of n³r to the clamped permittivity along the field is largest for about the same light and field as n³r. That permittivity is 11.6.", "The k-points, the basis and the real-space grids leave an error of up to about 24% of the largest entry of χ⁽²⁾ or of the Raman tensors. That is the program's own bound, whose part from the k-points was 2 to 25 times the true error in our tests."]}, "run_times": {"this_property": ["Our DFT code, r²SCAN DFPT Raman tensors and χ⁽²⁾ with their ground state (11 atoms, 108 k-points, 2,048-point non-uniform k-mesh for the field's response in a reduced basis): 65 min on 16 vCPUs (AMD EPYC).", "Our DFT code, r²SCAN DFPT Γ-point phonons, permittivity and Born charges with their ground state (11 atoms, 80 k-points, 2,240-point k-mesh for the field's response in a reduced basis): 13 min on 16 vCPUs (AMD EPYC).", "Together these used 21 vCPU-hours."]}}